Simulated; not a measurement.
{"formula": "K5Eu2Si4O13F", "space_group": "P2_1/m", "property": "electric field gradients and quadrupole couplings", "method": {"name": "r²SCAN", "program": "dft", "known_error": "In our tests on 74 crystals, none a known magnet or with a U, 83 quadrupole couplings lay typically 10% from the measured ones, but small ones can be far off, and in four salts with nearly degenerate d orbitals Fe's Mössbauer splittings were mostly 1.6 to 3 times too large."}, "notes": ["The gradients are for atoms at rest. Vzz is the tensor's principal value of largest size. A coupling is the size of eQVzz/h, for the isotope's tabulated quadrupole moment Q (Stone, IAEA, INDC(NDS)-0833, 2021). A site's number counts its element's sites in the structure's order.", "Spin–orbit coupling is left out, which can move the gradients at and beside Eu. In our tests it moved some heavy elements' by next to nothing, and Bi's in Bi₂Se₃ by over half.", "The gradients are those of the magnetic state, whose order, uneven filling of the orbitals or slight distortion can give a site a gradient or an asymmetry that the structure's symmetry forbids. Where it makes a site's atoms differ, the largest is given. An NQR line leaves out the hyperfine field of that order, which would split it.", "The remaining notes are on the crystal's structure and ground state.", "r²SCAN puts Eu's filled 4f levels too high, which narrows the gap of a compound of divalent Eu or closes it, and its volume can be 5% too small. It also binds trivalent Eu too weakly, by about 0.6 eV for each Eu atom beyond its usual error, in our test against measurement.", "Beside the open 4f shell of trivalent Ce, Eu or Yb, the gap in r²SCAN usually opens at the 4f levels, and was 4 to 8 times too narrow in our tests on five oxides.", "r²SCAN can choose the wrong magnetic order, or give one to a crystal that really has none."], "caution": "Some of these results are doubtful; see the notes after them.", "structure": {"cell": {"a": 7.163, "b": 5.852, "c": 18.203, "beta": 92.39}, "sites": [["K", "2e", 0.0239, 0.25, 0.25], ["K", "2e", 0.2908, 0.25, 0.683], ["K", "2e", 0.299, 0.25, 0.494], ["K", "2e", 0.6293, 0.25, 0.8037], ["K", "2e", 0.768, 0.25, 0.0103], ["Eu", "2e", 0.0963, 0.25, 0.869], ["Eu", "2e", 0.8278, 0.25, 0.6091], ["Si", "2e", 0.2152, 0.25, 0.0772], ["Si", "2e", 0.4647, 0.25, 0.3257], ["Si", "2e", 0.5817, 0.25, 0.1693], ["Si", "2e", 0.8336, 0.25, 0.416], ["O", "2e", 0.1844, 0.25, 0.9883], ["O", "2e", 0.4299, 0.25, 0.2351], ["O", "2e", 0.4472, 0.25, 0.0933], ["O", "2e", 0.6922, 0.25, 0.3399], ["O", "2e", 0.7128, 0.25, 0.4894], ["O", "4f", 0.0461, 0.5187, 0.5921], ["O", "4f", 0.1295, 0.0202, 0.1126], ["O", "4f", 0.2959, 0.5198, 0.8265], ["O", "4f", 0.3791, 0.0173, 0.3557], ["F", "2e", 0.9572, 0.25, 0.7411]], "relaxed_in": "r²SCAN", "starting_structure": "a measured one from the Crystallography Open Database"}, "values": {"sites": {"K1": {"Vzz_1e21_V_per_m2": -0.81, "asymmetry": 0.43, "Vzz_axis": "towards a neighbouring O", "isotope": "39K", "quadrupole_coupling_size_MHz": 1.18, "highest_NQR_line_MHz": 0.607}, "K2": {"Vzz_1e21_V_per_m2": 1.99, "asymmetry": 0.05, "Vzz_axis": "at 79° to its shortest bond (to F)", "isotope": "39K", "quadrupole_coupling_size_MHz": 2.9, "highest_NQR_line_MHz": 1.45}, "K3": {"Vzz_1e21_V_per_m2": 2.13, "asymmetry": 0.04, "Vzz_axis": "at 49° to its shortest bond (to O)", "isotope": "39K", "quadrupole_coupling_size_MHz": 3.1, "highest_NQR_line_MHz": 1.55}, "K4": {"Vzz_1e21_V_per_m2": 2.1, "asymmetry": 0.44, "Vzz_axis": "at 70° to its shortest bond (to F)", "isotope": "39K", "quadrupole_coupling_size_MHz": 3.06, "highest_NQR_line_MHz": 1.58}, "K5": {"Vzz_1e21_V_per_m2": 2.66, "asymmetry": 0.19, "Vzz_axis": "at 80° to its shortest bond (to O)", "isotope": "39K", "quadrupole_coupling_size_MHz": 3.87, "highest_NQR_line_MHz": 1.95}, "Eu1": {"Vzz_1e21_V_per_m2": null}, "Eu2": {"Vzz_1e21_V_per_m2": null}, "Si1": {"Vzz_1e21_V_per_m2": 2.67, "asymmetry": 0.14}, "Si2": {"Vzz_1e21_V_per_m2": -3.28, "asymmetry": 0.69}, "Si3": {"Vzz_1e21_V_per_m2": 2.78, "asymmetry": 0.93}, "Si4": {"Vzz_1e21_V_per_m2": 3.6, "asymmetry": 0.08}, "O1": {"Vzz_1e21_V_per_m2": 3.99, "asymmetry": 0.16, "isotope": "17O", "quadrupole_coupling_size_MHz": 2.47, "highest_NQR_line_MHz": 0.737}, "O2": {"Vzz_1e21_V_per_m2": 7.08, "asymmetry": 0.4, "isotope": "17O", "quadrupole_coupling_size_MHz": 4.38, "highest_NQR_line_MHz": 1.28}, "O3": {"Vzz_1e21_V_per_m2": 7.83, "asymmetry": 0.29, "isotope": "17O", "quadrupole_coupling_size_MHz": 4.85, "highest_NQR_line_MHz": 1.43}, "O4": {"Vzz_1e21_V_per_m2": 7.18, "asymmetry": 0.41, "isotope": "17O", "quadrupole_coupling_size_MHz": 4.44, "highest_NQR_line_MHz": 1.29}, "O5": {"Vzz_1e21_V_per_m2": 4.06, "asymmetry": 0.29, "isotope": "17O", "quadrupole_coupling_size_MHz": 2.52, "highest_NQR_line_MHz": 0.743}, "O6": {"Vzz_1e21_V_per_m2": 3.78, "asymmetry": 0.37, "isotope": "17O", "quadrupole_coupling_size_MHz": 2.34, "highest_NQR_line_MHz": 0.685}, "O7": {"Vzz_1e21_V_per_m2": 4.2, "asymmetry": 0.33, "isotope": "17O", "quadrupole_coupling_size_MHz": 2.6, "highest_NQR_line_MHz": 0.763}, "O8": {"Vzz_1e21_V_per_m2": 4.1, "asymmetry": 0.41, "isotope": "17O", "quadrupole_coupling_size_MHz": 2.54, "highest_NQR_line_MHz": 0.739}, "O9": {"Vzz_1e21_V_per_m2": 3.61, "asymmetry": 0.06, "isotope": "17O", "quadrupole_coupling_size_MHz": 2.23, "highest_NQR_line_MHz": 0.669}, "F": {"Vzz_1e21_V_per_m2": 2.65, "asymmetry": 0.14}}}, "ground_state": {"method": "r²SCAN", "program": "dft", "energy_above_hull_meV_per_atom": 0, "magnetic_order": "ferromagnetic", "kind_of_order_is_decided_in_this_method": false}, "notes_on_the_results": {"notes": ["In 10²¹ V/m², Vzz comes out as +7.86 (asymmetry 0.85) at Eu1 and +13.9 (asymmetry 0.39) at Eu2. That isn't given as a value, since the f shell isn't half full, and this calculation can't be relied on for which of its orbitals are filled.", "Where the asymmetry is near 1, Vzz's sign and axis say little.", "The remaining notes are on the crystal's structure and ground state.", "Its Eu has a moment of about 6 μB, which marks it as trivalent, or nearly so. The real trivalent ion has no moment in its ground state, since its orbital moment, which is left out here, cancels its spin. r²SCAN also puts its one empty majority-spin 4f level at or just above the Fermi level, which closes any real gap or makes it far too narrow.", "The magnetic order is undecided, since the lowest states are too close to rank with confidence."]}, "run_times": {"this_property": ["r²SCAN single point with electric field gradients (50 atoms, 60 k-points, spin-polarised): 4.5 min on 16 vCPUs (AMD EPYC)."]}}